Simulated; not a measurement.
{"formula": "C28H34N4O4", "space_group": "P-1", "property": "spin–orbit splittings at the band edges", "method": {"name": "r²SCAN with spin–orbit coupling", "program": "dft", "known_error": "In our tests on 11 semiconductors with no atom heavier than tellurium, r²SCAN's split-off energies were typically 5% under the measured ones (in Carrier and Wei, arXiv:cond-mat/0403409), while its gaps are usually too narrow, and its spin splittings have had only one test against measurement (Sakano et al., arXiv:1205.3005)."}, "notes": ["The bands, and so the gap, were made self-consistent with spin–orbit coupling, with no atom moved.", "The crystal has an inversion, which with time reversal keeps every level twofold, so no band's spins are split.", "Coordinates of k are in the reciprocal axes of the conventional cell.", "The remaining notes are on the crystal's structure and ground state.", "In a crystal of molecules, the gap in r²SCAN+rVV10 was typically 35 to 45% narrower than by G₀W₀ in our tests."], "values": {"r²SCAN_gap_without_the_coupling_eV": 2.63, "r²SCAN_gap_with_the_coupling_eV": 2.63, "valence_top_at": "zone-boundary point k = (0, 0.5, −0.5)", "conduction_bottom_at": "near k = (0.46, −0.42, 0.33)", "valence_spin_splitting_meV": 0, "valence_spin_splitting_coefficient_α_eV_Å": 0, "conduction_spin_splitting_meV": 0, "conduction_spin_splitting_coefficient_α_eV_Å": 0}, "structure": {"cell": {"a": 8.016, "b": 7.834, "c": 10.44, "alpha": 111.58, "beta": 91.11, "gamma": 97.2}, "sites": [["C", "2i", 0.0028, 0.2735, 0.3875], ["C", "2i", 0.0236, 0.719, 0.1765], ["C", "2i", 0.0439, 0.1899, 0.9159], ["C", "2i", 0.042, 0.6333, 0.6961], ["C", "2i", 0.1195, 0.8543, 0.5888], ["C", "2i", 0.1722, 0.31, 0.4489], ["C", "2i", 0.2039, 0.6674, 0.757], ["C", "2i", 0.2089, 0.788, 0.225], ["C", "2i", 0.227, 0.2641, 0.9692], ["C", "2i", 0.2808, 0.8901, 0.6494], ["C", "2i", 0.2896, 0.1728, 0.0635], ["C", "2i", 0.324, 0.7975, 0.7348], ["C", "2i", 0.4259, 0.4385, 0.4993], ["C", "2i", 0.4689, 0.2507, 0.1198], ["H", "2i", 0.0061, 0.5685, 0.1191], ["H", "2i", 0.0341, 0.7897, -0.0041], ["H", "2i", 0.0316, 0.0397, 0.8594], ["H", "2i", 0.0531, 0.2573, 0.7343], ["H", "2i", 0.0504, 0.468, 0.2869], ["H", "2i", 0.0888, 0.9269, 0.5231], ["H", "2i", 0.2086, 0.1922, 0.1494], ["H", "2i", 0.2295, 0.9371, 0.2851], ["H", "2i", 0.2355, 0.5908, 0.8195], ["H", "2i", 0.2402, 0.4148, 0.0257], ["H", "2i", 0.2567, 0.7199, 0.2899], ["H", "2i", 0.2874, 0.7636, 0.1372], ["H", "2i", 0.2805, 0.023, 0.007], ["H", "2i", 0.3063, 0.2417, 0.8814], ["H", "2i", 0.3753, 0.9891, 0.6315], ["H", "2i", 0.4462, 0.7753, 0.9643], ["H", "2i", 0.482, 0.4007, 0.1786], ["O", "2i", 0.285, 0.4397, 0.4264], ["O", "2i", 0.4842, 0.8403, 0.7906], ["N", "2i", 0.2403, 0.2363, 0.5271], ["N", "2i", 0.4053, 0.3202, 0.5603]], "relaxed_in": "r²SCAN+rVV10", "starting_structure": "a measured one from the Crystallography Open Database"}, "ground_state": {"method": "r²SCAN+rVV10", "program": "dft", "energy_above_hull_meV_per_atom": 190, "magnetic_order": "none"}, "notes_on_the_results": {"notes": ["Without the coupling, neither edge is a threefold level that lies clear of the other bands, so no split-off energy is given.", "The remaining notes are on the crystal's structure and ground state.", "Its volume ends 7% smaller than in the measured structure from which it began. The calculation leaves out thermal and zero-point expansion."]}, "run_times": {"this_property": ["r²SCAN single point, 2 runs (70 atoms): 14 s (18 k-points) and 14 s (75 k-points) on 16 vCPUs.", "r²SCAN single point with band energies, 2 runs (70 atoms, 18 k-points): 16 s (bands at 78 k-points) and 43 s (bands at 62 k-points) on 16 vCPUs.", "r²SCAN+SOC single point with band energies (70 atoms, 18 k-points, with a search for the band edges over many further k-points): 2.8 min on 16 vCPUs (Intel Xeon).", "Together these used 67 vCPU-minutes."]}}